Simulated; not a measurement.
{"material": "Pm-3m SrTiO₃(100), distorted by relaxation, on Fm-3m Ni(100)", "what": "A dielectric film's permittivity, and the inverse capacitance of its ideal interface, calculated in r²SCAN+rVV10", "check_against_measurements": "The interface capacitance from this method failed its check against measurements, so it is only an ideal, abrupt interface's and shouldn't be taken for a real device's. On six measured capacitors it did worse than guessing, being about 60 m²/F too low for two of amorphous Al₂O₃, for which sapphire stood in, and from 7 too low to 9 too high for the others. The permittivities were far better than guessing, but also missed the bars that were set beforehand: the static one through a few crystals with soft modes, and the electronic one narrowly.", "cell": {"method": "Both lattices are from r²SCAN+rVV10 in VASP, and the electrode is strained to fit the film. This is the pair's smallest fit, whose faces needn't be those that would grow. The learned potential PET-MAD, with D3's dispersion, relaxed 32 placings and chose the endings and how the two lie. The potential has no spin, so it held the electrode rigid, with stand-ins for any Fe or Co. r²SCAN+rVV10 in our DFT code then relaxed the stack to 0.01 eV/Å, within any symmetry that it nearly had, and with the electrode's last 3 Å held where that potential left it. In DFT the electrode started as a ferromagnet. It wasn't searched for unstable modes, and nothing tests whether the two would react.", "film": {"bulk_lattice_lengths_A": [3.902, 3.902, 3.902], "atoms": 60, "thickness_between_outer_atoms_A": 21.5, "plane_at_the_interface_before_relaxing": "2 Ti and 4 O"}, "electrode": {"bulk_lattice_lengths_A": [3.469, 3.469, 3.469], "atoms": 30, "thickness_between_outer_atoms_A": 8.7, "plane_at_the_interface_before_relaxing": "5 Ni", "strain_in_the_plane": "+0.6% and +0.6%"}, "shortest_distance_across": "1.94 Å, from the electrode's Ni to the film's O"}, "warnings": ["Some of these results are doubtful; see the notes after them."], "with_frozen_ions": {"method": "r²SCAN+rVV10, with electrons and then holes drawn in by a charged sheet over the film. The ions are frozen.", "program": "our DFT code", "no_value": "The gate changed the filling of the film's own levels by more than our limit, which is 2% of the added carriers, with both electrons and holes. That says nothing of a real stack's leakage, since this functional's gaps are too narrow and the levels may belong to the film's cut faces."}, "bulk_crystal": {"method": "The dielectric response of the film's bulk crystal in r²SCAN+rVV10, along the film's normal, at 0 K and in a fixed cell", "program": "our DFT code", "known_error": "Against measurements, the electronic value was 5% too high on average (41 crystals). The static one was a median of 5% off (43), but up to 60% too high where a mode is soft, and over three times too high in rutile.", "why_null": "The crystal has an unstable mode at 0 K, and so no static permittivity.", "pressure_at_this_lattice_GPa": -0.8, "static_permittivity": null, "electronic_permittivity": 5.65}, "structure": {"about": "As relaxed above. The first 60 atoms are the film's.", "cell_in_the_plane_A": [[3.902, 3.902], [-3.902, 3.902]], "symbols": "Sr O Ti O O Sr O Ti O O Sr O Ti O O Sr O Ti O O Sr O Ti O O Sr O Ti O O Sr O Ti O O Sr O Ti O O Sr O Ti O O Sr O Ti O O Sr O Ti O O Sr O Ti O O Ni Ni Ni Ni Ni Ni Ni Ni Ni Ni Ni Ni Ni Ni Ni Ni Ni Ni Ni Ni Ni Ni Ni Ni Ni Ni Ni Ni Ni Ni", "positions_A": "-3.90 3.90 37.87; -1.95 5.85 38.09; 1.95 1.95 36.19; 0.00 1.93 36.14; -1.93 3.90 36.14; -3.90 3.90 34.14; -1.95 5.85 34.17; 1.95 1.95 32.25; 0.00 2.03 32.22; -2.03 3.90 32.22; 0.00 0.00 30.28; 1.95 1.95 30.27; 1.95 1.95 28.35; 0.00 1.84 28.32; -1.84 3.90 28.32; 0.00 0.00 26.39; 1.95 1.95 26.37; 1.95 1.95 24.45; 0.00 2.06 24.42; -2.06 3.90 24.42; 0.00 0.00 22.50; 1.95 1.95 22.47; 1.95 1.95 20.55; 0.00 1.85 20.52; -1.84 3.90 20.52; 0.00 7.81 18.61; -1.95 5.85 18.55; 1.95 1.95 16.62; -0.01 2.33 16.61; -2.32 3.89 16.61; 0.00 3.90 37.87; 1.95 5.85 38.09; -1.95 1.95 36.19; 0.00 5.87 36.14; 1.93 3.90 36.14; 0.00 3.90 34.14; 1.95 5.85 34.17; 1.95 5.85 32.25; 0.00 5.77 32.22; 2.04 3.90 32.22; 0.00 3.90 30.28; 1.95 5.85 30.27; 1.95 5.85 28.35; 0.00 5.97 28.32; 1.84 3.90 28.32; 0.00 3.90 26.39; 1.95 5.85 26.37; 1.95 5.85 24.46; 0.00 5.74 24.42; 2.07 3.90 24.42; 0.00 3.90 22.50; 1.95 5.85 22.47; 1.95 5.85 20.56; 0.00 5.96 20.52; 1.85 3.90 20.52; 0.00 3.90 18.61; 1.95 5.85 18.58; 1.95 5.85 16.68; 0.02 5.48 16.61; 2.33 3.91 16.61; -1.95 1.95 6.00; -2.73 3.51 7.72; -1.95 1.95 9.45; -2.72 3.51 11.17; -1.95 1.95 12.97; -2.65 3.62 14.71; 0.39 1.17 6.00; -0.39 2.73 7.72; 0.40 1.17 9.46; -0.39 2.72 11.17; 0.33 1.13 12.88; -0.28 2.66 14.71; 1.17 3.51 6.00; 0.39 5.07 7.72; 1.17 3.51 9.46; 0.40 5.08 11.17; 1.14 3.58 12.88; 0.29 5.15 14.71; -0.39 6.63 6.00; 2.74 4.29 7.72; -0.39 6.64 9.46; 2.73 4.30 11.17; -0.32 6.67 12.88; 2.66 4.19 14.71; -1.17 4.29 6.00; -1.95 5.85 7.72; -1.16 4.30 9.46; -1.95 5.85 11.21; -1.13 4.22 12.88; -1.95 5.85 14.25"}, "notes_on_the_results": {"warnings": ["In the film's middle, bonds have changed by 0.05 Å rms and the spacing by −0.0%. So it is no longer quite the named crystal."]}, "run_times": ["structure search with the learned potential PET-MAD and D3 (90 atoms): 205 s on 16 vCPUs (AMD EPYC).", "r²SCAN+rVV10 relaxation of the stack in our DFT code (90 atoms): 371 s on 16 vCPUs (AMD EPYC).", "r²SCAN+rVV10 gating of the stack with frozen ions in our DFT code, 2 runs (90 atoms): 631 to 695 s each on 16 vCPUs (AMD EPYC).", "r²SCAN+rVV10 dielectric response of the bulk crystal in our DFT code (5 atoms): 20 s on 16 vCPUs (AMD EPYC)."]}